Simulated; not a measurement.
{"material": "CoAl(110) on MgO(001) (rock salt structure)", "family": "metal films on oxides and halides", "design": {"metal": "CoAl(110)", "substrate": "MgO(001)"}, "interface": "CoAl(110) on MgO(001) (rock salt structure)", "metal_structure": "caesium chloride", "model": "A clean film on a clean face, at 0 K. It is strained to a common cell with at least six of its atoms to a layer, and never to a smaller one or a multiple of that, even where the two lattices match, so it usually meets the face at many different sites. The work of adhesion is the work to part them, or twice the metal's surface energy if that is less. The contact angle follows from it by the Young–Dupré equation.", "method": "r²SCAN+rVV10 with PAW at 450 eV, in the DFT code. The learned potential PET-MAD searched for the face's reconstruction and the film's placing, and DFT relaxed the lowest that it found, with the ceramic's lower half held and the film's outer layers rigid. There is no dipole correction. Each material's crystal and surface energy, and an insulator's band edges, were calculated once beforehand, and aren't among this design's timed runs.", "check_against_measurements": {"summary": "The work of adhesion was compared with published wetting, mostly read at second hand (Harding 1970, Ogino 1973, Li 1992, Gladkikh 2015, and others). Nearly all is of liquid drops, whose works were divided by 0.78, the median ratio of the liquids' measured tensions to the calculated surface energies. On 46 pairs, changes were 0.73 J/m² off, against 0.84 for predicting none, but changes of substrate alone were no better than predicting none, and Fe, Co and Ni on silica came out about 1 J/m² too low. So the least change is supported only for a change of metal. A single contact angle, fitted to all pairs, does better, at 0.60. Pairs that reacted in the laboratory were left out, though some are allowed here, such as Ti on MgO. The angle was not scored, and the height and the barrier are unchecked. Three pairs that were found later, on Y₂O₃ and BaTiO₃, were missed by 0.4 to 0.6 J/m², and leave those figures nearly as they are. Only 16 of the listed crystals were compared, so the rest are unchecked, as are films of Sb, Bi and compounds.", "properties": {"work of adhesion": {"bar": "missed, with an error in a change of 0.73 J/m² where at most 0.45 was allowed, and 73% of signs right where 80% were needed", "least_change_taken_as_resolved": "0.8 J/m²"}}, "failed": {"a work of adhesion's change between two substrates": "an error in a change of 0.68 J/m², against a bar of 0.45 and 0.60 for predicting no change"}}, "known_limit": "The work to part is the strained film's, while the metal's surface energy is the unstrained one. The contact angle, the cap on the work of adhesion and any interface energy therefore mix the two, and may be biased where the strain changes the film's area by over 5%, as it does in this cell. The size of that bias wasn't calculated.", "warnings": ["The film is perfectly ordered, and none of its elements is let gather at a face. Its contact angle is only formal."], "work_of_adhesion_J_per_m2": 0.71, "work_to_part_J_per_m2": 0.71, "work_to_part_before_sides_relax_J_per_m2": 1.07, "work_to_part_by_PET_MAD_J_per_m2": 0.4, "contact_angle_degrees": 137, "metal_surface_energy_J_per_m2": 2.67, "ceramic_surface_energy_mean_of_both_faces_J_per_m2": 1.26, "first_layer_above_highest_ceramic_atom_angstrom": 2.62, "first_layer_to_nearest_ceramic_atom": {"Al–O": {"least_angstrom": 1.9, "mean_angstrom": 3.01}, "Al–Mg": {"least_angstrom": 3.06, "mean_angstrom": 3.12}, "Co–O": {"least_angstrom": 3.14, "mean_angstrom": 3.35}, "Co–Mg": {"least_angstrom": 3.11, "mean_angstrom": 3.29}}, "in_the_top_angstrom_of_a_cell_of_the_bare_face": "1 O and 1 Mg", "area_angstrom2": 52.8, "film_principal_strains": [-0.0013, -0.0584], "angle_as_laid_between_film_shortest_in_plane_bond_and_face_shortest_repeat_degrees": 7.1, "k_mesh": [4, 3, 1], "electron_barrier_with_HSE06_edges_eV": 3.89, "ceramic_HSE06_gap_on_its_mesh_eV": 6.61, "barrier_range_over_the_middle_atoms_eV": 0.44, "barrier_definition": "The bulk's HSE06 conduction edge, lined up on the electrostatic potential at the slab's middle atoms, less the slab's r²SCAN+rVV10 Fermi level. The range is the span of those atoms' line-ups. That span is between single sites of a thin, relaxed slab, and isn't the mean's error. In 173 test designs the innermost atoms alone moved the mean by at most about 0.25 eV.", "bulk_HSE06_and_r2SCAN_edges_seconds_on_16_CPUs": 3, "crystals": ["CoAl is indexed in Pm-3m, with a = 2.818 Å, as DFT relaxed it. It started from the Materials Project's entry mp-284, which PET-MAD relaxed first."], "structure_relaxed_by_PET_MAD": {"cell_angstrom": [[2.966, 5.933, 0.0], [-5.933, 5.933, 0.0], [0.0, 0.0, 26.362]], "elements": ["O", "O", "O", "O", "O", "O", "Mg", "Mg", "Mg", "Mg", "Mg", "Mg", "O", "O", "O", "O", "O", "O", "Mg", "Mg", "Mg", "Mg", "Mg", "Mg", "O", "O", "O", "O", "O", "O", "Mg", "Mg", "Mg", "Mg", "Mg", "Mg", "O", "O", "O", "O", "O", "O", "Mg", "Mg", "Mg", "Mg", "Mg", "Mg", "Al", "Al", "Al", "Al", "Al", "Co", "Co", "Co", "Co", "Co", "Al", "Al", "Al", "Al", "Al", "Co", "Co", "Co", "Co", "Co", "Al", "Al", "Al", "Al", "Al", "Co", "Co", "Co", "Co", "Co", "Al", "Al", "Al", "Al", "Al", "Co", "Co", "Co", "Co", "Co"], "positions_angstrom": [[-1.483, 4.45, 5.5], [-1.483, 7.416, 5.5], [-4.45, 4.45, 5.5], [-4.45, 7.416, 5.5], [1.483, 4.45, 5.5], [-1.483, 1.483, 5.5], [-0.0, 8.899, 5.54], [-2.966, 5.933, 5.54], [-2.966, 8.899, 5.54], [2.966, 5.933, 5.54], [-0.0, 2.966, 5.54], [-0.0, 5.933, 5.54], [-2.966, 2.966, 7.622], [-2.966, 5.933, 7.622], [-2.966, 8.899, 7.622], [0.0, 0.0, 7.622], [-0.0, 2.966, 7.622], [-0.0, 5.933, 7.622], [-1.483, 4.45, 7.622], [-1.483, 7.416, 7.622], [-4.45, 4.45, 7.622], [-4.45, 7.416, 7.622], [1.483, 4.45, 7.622], [-1.483, 1.483, 7.622], [-1.482, 4.445, 9.704], [-1.481, 7.42, 9.703], [-4.467, 4.47, 9.734], [-4.47, 7.406, 9.734], [1.507, 4.459, 9.732], [-1.461, 1.463, 9.732], [-2.964, 2.966, 9.734], [-2.971, 5.93, 9.732], [-2.953, 8.904, 9.737], [0.002, -0.0, 9.703], [-0.01, 2.961, 9.737], [0.008, 5.936, 9.732], [0.005, 8.899, 11.782], [-2.972, 5.946, 11.779], [-2.954, 8.908, 11.802], [2.972, 5.932, 12.13], [-0.004, 2.958, 11.804], [0.014, 5.921, 11.778], [-1.479, 4.478, 11.843], [-1.479, 7.387, 11.842], [-4.396, 4.401, 11.929], [-4.414, 7.462, 11.862], [1.456, 4.404, 11.86], [-1.53, 1.53, 11.933], [-5.33, 10.684, 14.8], [-7.078, 14.235, 14.798], [-2.957, 11.863, 14.06], [-4.764, 15.424, 14.799], [-6.512, 18.973, 14.796], [-9.181, 15.456, 14.821], [-4.983, 13.032, 14.923], [-6.86, 16.626, 14.92], [-2.663, 14.198, 14.823], [-7.404, 11.861, 14.914], [-4.438, 8.894, 16.809], [-6.21, 12.448, 16.855], [-8.009, 16.013, 16.836], [-3.833, 13.641, 16.838], [-5.633, 17.206, 16.854], [-4.121, 11.272, 16.86], [-5.92, 14.827, 16.898], [-7.72, 18.383, 16.859], [-3.552, 16.011, 16.882], [-8.29, 13.644, 16.881], [-5.327, 10.673, 18.87], [-7.107, 14.233, 18.87], [-2.954, 11.86, 18.87], [-4.734, 15.42, 18.87], [-6.514, 18.979, 18.87], [-9.184, 15.42, 18.87], [-5.031, 13.046, 18.87], [-6.81, 16.606, 18.87], [-2.657, 14.233, 18.87], [-7.404, 11.86, 18.87], [-4.437, 8.893, 20.862], [-6.217, 12.453, 20.862], [-7.997, 16.013, 20.862], [-3.844, 13.64, 20.862], [-5.624, 17.199, 20.862], [-4.141, 11.266, 20.862], [-5.92, 14.826, 20.862], [-7.7, 18.386, 20.862], [-3.547, 16.013, 20.862], [-8.294, 13.64, 20.862]]}, "structure_relaxed_by_DFT": {"cell_angstrom": [[2.966, 5.933, 0.0], [-5.933, 5.933, 0.0], [0.0, 0.0, 26.362]], "elements": ["O", "O", "O", "O", "O", "O", "Mg", "Mg", "Mg", "Mg", "Mg", "Mg", "O", "O", "O", "O", "O", "O", "Mg", "Mg", "Mg", "Mg", "Mg", "Mg", "O", "O", "O", "O", "O", "O", "Mg", "Mg", "Mg", "Mg", "Mg", "Mg", "O", "O", "O", "O", "O", "O", "Mg", "Mg", "Mg", "Mg", "Mg", "Mg", "Al", "Al", "Al", "Al", "Al", "Co", "Co", "Co", "Co", "Co", "Al", "Al", "Al", "Al", "Al", "Co", "Co", "Co", "Co", "Co", "Al", "Al", "Al", "Al", "Al", "Co", "Co", "Co", "Co", "Co", "Al", "Al", "Al", "Al", "Al", "Co", "Co", "Co", "Co", "Co"], "positions_angstrom": [[-1.483, 4.45, 5.5], [-1.483, 7.416, 5.5], [-4.45, 4.45, 5.5], [-4.45, 7.416, 5.5], [1.483, 4.45, 5.5], [-1.483, 1.483, 5.5], [0.0, 8.899, 5.54], [-2.966, 5.933, 5.54], [-2.966, 8.899, 5.54], [2.966, 5.933, 5.54], [0.0, 2.966, 5.54], [0.0, 5.933, 5.54], [-2.966, 2.966, 7.622], [-2.966, 5.933, 7.622], [-2.966, 8.899, 7.622], [0.0, 0.0, 7.622], [0.0, 2.966, 7.622], [0.0, 5.933, 7.622], [-1.483, 4.45, 7.622], [-1.483, 7.416, 7.622], [-4.45, 4.45, 7.622], [-4.45, 7.416, 7.622], [1.483, 4.45, 7.622], [-1.483, 1.483, 7.622], [-1.485, 4.446, 9.708], [-1.481, 7.42, 9.707], [-4.469, 4.471, 9.741], [-4.471, 7.405, 9.734], [1.506, 4.461, 9.734], [-1.463, 1.462, 9.741], [-2.966, 2.966, 9.723], [-2.971, 5.932, 9.718], [-2.956, 8.904, 9.72], [0.0, -0.0, 9.677], [-0.01, 2.962, 9.72], [0.005, 5.934, 9.718], [0.001, 8.899, 11.801], [-2.98, 5.947, 11.783], [-2.957, 8.912, 11.794], [2.969, 5.932, 12.164], [-0.008, 2.954, 11.794], [0.015, 5.919, 11.783], [-1.484, 4.476, 11.809], [-1.481, 7.389, 11.808], [-4.403, 4.403, 11.888], [-4.413, 7.469, 11.824], [1.448, 4.397, 11.824], [-1.529, 1.529, 11.89], [-5.323, 10.684, 14.805], [-7.085, 14.235, 14.815], [-2.959, 11.864, 14.063], [-4.76, 15.423, 14.816], [-6.522, 18.973, 14.801], [-9.176, 15.462, 14.859], [-4.99, 13.032, 14.942], [-6.856, 16.626, 14.94], [-2.669, 14.196, 14.861], [-7.406, 11.862, 14.943], [-4.439, 8.895, 16.836], [-6.209, 12.452, 16.881], [-8.007, 16.011, 16.864], [-3.837, 13.646, 16.865], [-5.636, 17.205, 16.88], [-4.12, 11.272, 16.876], [-5.922, 14.828, 16.914], [-7.724, 18.385, 16.876], [-3.551, 16.015, 16.895], [-8.294, 13.642, 16.894], [-5.329, 10.675, 18.902], [-7.108, 14.235, 18.902], [-2.956, 11.862, 18.902], [-4.735, 15.422, 18.902], [-6.515, 18.981, 18.902], [-9.185, 15.422, 18.902], [-5.032, 13.048, 18.902], [-6.812, 16.608, 18.902], [-2.659, 14.235, 18.902], [-7.405, 11.862, 18.902], [-4.439, 8.895, 20.894], [-6.219, 12.455, 20.894], [-7.998, 16.015, 20.894], [-3.845, 13.642, 20.894], [-5.625, 17.201, 20.894], [-4.142, 11.268, 20.894], [-5.922, 14.828, 20.894], [-7.702, 18.388, 20.894], [-3.549, 16.015, 20.894], [-8.295, 13.642, 20.894]]}, "notes_on_the_results": {"warnings": ["The ceramic's highest atom, from which the height is taken, is one O that stands 0.32 Å higher than the top of the bare face. It needn't have risen alone."]}, "run_times": ["search of a film's placings with PET-MAD (88 atoms): 47 s on 16 vCPUs (AMD EPYC).", "r²SCAN+rVV10 relaxation of a slab, 5 runs (40 to 88 atoms): 38 to 175 s each on 16 vCPUs (AMD EPYC, Intel Xeon).", "r²SCAN+rVV10 levels of a slab (88 atoms): 37 s on 16 vCPUs (Intel Xeon)."]}